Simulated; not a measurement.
{"step": "ScCp2Cl* → ScCp2* + Cl*", "covered_by": "C2H5*, 11 in the cell, or 5.4 a nm²", "abbreviations": {"Cp": "cyclopentadienyl, C5H5"}, "face": "Al₃Sc(111)", "about": "Part of a network of reactions for the thermal atomic layer deposition of Al3Sc on itself. The slab was cut from the crystal at rev-vdW-DF2's lattice (a = 4.094 Å), and is 7.3 Å thick, with its lowest 50% of atoms held and Al and Sc outermost. In rev-vdW-DF2 it had the lowest surface energy of 9 endings of 5 low-index faces that aren't polar, each in its smallest cell, at chemical potentials midway between those of the film's equilibria with its two neighbouring solids. In rev-vdW-DF2's tests of this slab with Cl, CO and an adatom, a finer k-mesh than the energies' moved an energy of adsorption by up to 0.03 eV (2.3%), a wider cell (where the site was the same) by 0.04 eV (2.8%), and more held layers by 0.11 eV (7.6%), where the percentages are of those energies' mean size.", "method": "Plane-wave PAW DFT in our DFT code. rev-vdW-DF2 made the structures and vibrations, from starts that learned potentials proposed, and r²SCAN+rVV10, optB88-vdW and RPBE are single points on those structures. optB88-vdW is close kin to rev-vdW-DF2, so their agreement shows little. RPBE has no dispersion, so it binds large fragments too weakly, to the slab and to each other. A star marks what is adsorbed. Energies are electronic, with no zero-point energy unless they say so. PET-MAD ran with D3 dispersion. The slab is Al84Sc28, with its lowest 56 atoms held, in a cell of 2.03 nm² by 30 Å, with a dipole correction. Its k-mesh is 2×2 shifted for structures and 2×2 shifted for energies, which are extrapolated from a Gaussian smearing of 0.2 eV. Each energy had a search for lower electronic states. rev-vdW-DF2's also tested for a magnet, and the other methods have spin only where it found one. In a bond or a structure the slab's atoms are marked (s) and the layer's (l), and z is from the slab's highest atom under the layer alone. Atoms count as bonded within 1.22 times the sum of their covalent radii plus 0.1 Å, and hollows of different stacking aren't told apart. Wavenumbers are with the slab held still, so by the reduced mass the stretch of a bond to one of its atoms is too low, by up to about half where that atom is much the lighter. The layer is held still too, so the stretch of a heavy atom's bond to one of its light atoms can be several times too low. The layer's copies are spectators, and whatever the equation names is added to them. Every structure has that same count, which stay whole on the slab but are arranged anew, and its energy is taken against the layer alone, as its own search arranged it, which needn't be the lowest way. What is added can squeeze the spectators into the rest of a small cell, which can cost more than on a wide face at this coverage. Only a metal atom that is added, bare or in a complex, may bond to spectators, and not if one of its ligands is their like. Any other bond to one counts as another species, and so as another step. Whether such a layer would form, or last at a process's temperature, isn't tested here. Each reactant and product is at its lowest found, in a cell of its own with the whole layer. But ScCp2Cl* was sought by landing the free molecule, so a lower form may lie behind a barrier. A path may pass through such a form, and the values still count from the given one.", "the_layer_alone_in_rev-vdW-DF2": {"copies_by_their_bonds": {"C to 1 Al and 1 Sc; H to 1 Sc": 3, "C to 1 Al and 1 Sc; C to 1 Sc; H to 1 Sc": 3, "C to 1 Al and 1 Sc": 3, "C to 1 Al": 2}}, "search": "The learned potential PET-MAD began 18 scans and 40 guesses with the bonds half made, tried tops in 80 further arrangements of the spectators, and refined the lowest. DFT tried 3 of its lowest paths, and a lower one may exist. Moves between sites, of the spectators too, are taken to be faster than the step.", "known_errors": ["Against 15 barriers of small molecules on Ru, Rh, Ir and NiAl, derived from measurements (three are those of functionals that match molecular beams, one of them RPBE), the mean absolute error was 0.41 eV (46% of the mean size) in rev-vdW-DF2, 0.50 (55%) in r²SCAN+rVV10, 0.35 (39%) in optB88-vdW and 0.16 (18%) in RPBE. On average rev-vdW-DF2 put the 7 from the gas 0.56 eV (77%) too low, the 5 splittings on the surface 0.29 eV (31%) too low and the 3 recombinations 0.28 eV (22%) too high. In rev-vdW-DF2, 29 differences between them of over 0.2 eV (0.87 on average) were 58% off, and 86% had the right sign. So rev-vdW-DF2 missed our pass mark (0.2 eV and 25%, with differences under 50% off and 85% right in sign). RPBE met it. Trends between faces are barely tested. No measured case had a halogen, a precursor or a large ligand, or was on Mo or a silicide.", "In all 26 whole reactions that were checked against tabulated enthalpies (of metal halides, carbonyls and RuO₄), all four methods put the way from the gaseous precursor to the film too far uphill, by a mean 1.6 to 1.9 eV a molecule (47% to 57% of the mean size). Their spread doesn't show this error, and how it's shared among the steps is unknown.", "That check is of clean faces. Among spectators only two values were checked, water's binding among O on Ru and CO's barrier to burning among O on Rh (with 0.44 of a layer, against the measured 0.5), and the mean absolute error was 0.18 eV (20% of the mean size) in rev-vdW-DF2, 0.33 (37%) in r²SCAN+rVV10, 0.18 (21%) in optB88-vdW and 0.27 (30%) in RPBE. These are too few for a pass.", "A lower arrangement may exist. A fragment that is no step's reactant has seldom had such a start.", "Of 161 random states and tops on covered faces, a search twice as long from another seed found one lower by over 0.1 eV for 29 (18%), by 1.12 eV at most, and only a higher one for 25. It found one for 1 of the 2 that had none.", "In 14 random cases with no spin in the narrower cells, VASP's r²SCAN+rVV10 gave the saddles' heights over their two ends within 0.008 eV of this program's on average (1.0% of their mean size), and 0.04 eV at worst."], "outcome": "The top is a saddle that was converged on DFT's forces, with a negative curvature along its mode. DFT relaxations from its two sides gave the structures before and after it. Those could stop at 0.05 eV/Å, so either may be a shelf and no true minimum.", "top_above_the_reactants_eV": {"covered": {"r²SCAN+rVV10": 1.63, "optB88-vdW": 1.49, "RPBE": 2.01}, "clean": {"rev-vdW-DF2": 0.23, "r²SCAN+rVV10": 0.25, "optB88-vdW": 0.29, "RPBE": 0.49}}, "top_above_the_free_molecule_eV": {"covered": {"r²SCAN+rVV10": 0.86, "optB88-vdW": 0.56, "RPBE": 2.49, "signs": "agree"}, "clean": {"rev-vdW-DF2": -1.17, "r²SCAN+rVV10": -1.16, "optB88-vdW": -1.22, "RPBE": 0.32}}, "rise_of_the_top_from_the_clean_face_eV": {"r²SCAN+rVV10": 2.02, "optB88-vdW": 1.79, "RPBE": 2.17, "signs": "agree"}, "rates": {"about": "By transition-state theory, at kT/h over the highest in free energy of the top and the two sides, with no tunnelling, diffusion or count of equivalent paths. Where two fragments meet, a constant is per site, and is to be multiplied by both coverages. The adsorbate's atoms vibrate harmonically on a rigid slab, with imaginary modes and those under 50 cm⁻¹ raised to that, which understates the entropy of what is loosely bound. They leave out the layer's own vibrations and the entropy of its arrangements. The products apart have no energy here, so no rise to them is counted.", "°C": [200, 300, 400], "forward": {"rev-vdW-DF2_zero_point_change_to_the_top_eV": 0.0, "rev-vdW-DF2_prefactor_over_the_top_at_300_°C_per_s": "1.1e+12", "log10_rate_constant_per_s": {"rev-vdW-DF2": [-4.2, -1.3, 0.6], "r²SCAN+rVV10": [-5.3, -2.3, -0.1], "optB88-vdW": [-3.8, -1.0, 0.9], "RPBE": [-9.3, -5.6, -2.9], "range": [5.5, 4.6, 3.8], "range_without_RPBE": [1.5, 1.3, 1.0]}}, "from_the_gas": {"about": "Of an ideal gas that is trapped at every collision, and then either leaves or takes this step, on 15 sites a nm². It assumes a free way to where the path begins, which may be a ready hole in the layer, so the real chance may be orders of magnitude lower.", "collisions_per_site_and_s_at_10_Pa": [5600.0, 5100.0, 4700.0], "log10_chance_per_collision_if_the_way_in_is_free": {"rev-vdW-DF2": [-15.2, -13.5, -12.2], "r²SCAN+rVV10": [-15.7, -13.8, -12.5], "optB88-vdW": [-12.5, -11.2, -10.3], "RPBE": [-33.0, -28.1, -24.7], "range": [20.5, 16.9, 14.4], "range_without_RPBE": [3.2, 2.6, 2.2]}}}, "in_rev-vdW-DF2": {"apart": {"ScCp2Cl*": "it lies clear of the slab"}, "along_the_path": {"before": {"eV_against_the_top_on_the_structures_mesh": -1.47, "parting_Sc1–Cl22_Å": 2.41, "bonded": "it lies clear of the slab"}, "top": {"eV_against_the_top_on_the_structures_mesh": 0.0, "parting_Sc1–Cl22_Å": 3.48, "bonded": "Cl to 1 Sc; Sc to a spectator's C; Sc to a spectator's H"}, "after": {"eV_against_the_top_on_the_structures_mesh": -0.74, "parting_Sc1–Cl22_Å": 4.54, "bonded": "Cl to 1 Sc; Sc to a spectator's C (×2); Sc to a spectator's H"}}, "at_the_top": {"bonds_to_the_slab_Å": {"Cl22–Sc(s)": [2.63]}, "own_bonds_Å": {"Sc1–C2": 2.46, "Sc1–C4": 2.47, "C2–C4": 1.42, "Sc1–C6": 2.46, "C4–C6": 1.42, "Sc1–C8": 2.46, "C6–C8": 1.42, "Sc1–C10": 2.45, "C2–C10": 1.42, "C8–C10": 1.42, "Sc1–C12": 2.47, "Sc1–C14": 2.47, "C12–C14": 1.42, "Sc1–C16": 2.45, "C14–C16": 1.42, "Sc1–C18": 2.44, "C16–C18": 1.42, "Sc1–C20": 2.45, "C12–C20": 1.42, "C18–C20": 1.42}, "bader_charge_e": -0.19, "bader_charges_e": {"Sc1": 1.63, "C2": -0.16, "C4": -0.15, "C6": -0.17, "C8": -0.13, "C10": -0.16, "C12": -0.16, "C14": -0.14, "C16": -0.14, "C18": -0.17, "C20": -0.17, "Cl22": -0.74}, "work_function_eV": {"the_layer_alone": 3.36, "with_it": 3.12}, "moment_of_the_cell_μB": 0.3, "wavenumbers_cm-1": "20i 44 52 64 70 73 96 106 111 130 171 172 248 251 258 311 339 394 600 604 605 607 768 772 777 782 788 797 831 832 833 834 873 877 883 885 1003 1005 1008 1010 1050 1052 1054 1056 1124 1125 1246 1247 1353 1354 1361 1363 1423 1424 1427 1428 3116 3121 3126 3129 3138 3141 3148 3153 3168 3172", "to_the_nearest_spectators_Å": ["Sc1–C(l) 2.71", "Sc1–H(l) 2.26", "H21–H(l) 2.39", "Cl22–H(l) 2.51", "Cl22–H(l) 2.51"], "structure_Å": "Sc1 0.00 0.00 4.89; C2 -0.66 -2.33 5.32; H3 -1.50 -2.75 4.77; C4 0.70 -2.37 4.93; H5 1.09 -2.83 4.02; C6 1.46 -1.69 5.91; H7 2.54 -1.55 5.90; C8 0.57 -1.25 6.92; H9 0.85 -0.71 7.83; C10 -0.74 -1.63 6.55; H11 -1.65 -1.44 7.12; C12 1.04 2.23 5.08; H13 2.02 2.44 4.66; C14 0.77 1.80 6.40; H15 1.52 1.59 7.16; C16 -0.63 1.69 6.55; H17 -1.15 1.37 7.45; C18 -1.24 2.05 5.32; H19 -2.31 2.06 5.11; C20 -0.20 2.39 4.41; H21 -0.34 2.73 3.39; Cl22 -2.25 -0.07 2.23; Sc(s) -2.64 -0.82 -0.26; C(l) 1.38 -0.23 2.56; H(l) 1.76 0.27 3.50; H(l) 0.89 4.67 2.71; H(l) -2.87 -2.40 2.93; H(l) -1.31 2.21 1.78"}}, "notes": ["ScCp2Cl* is bound differently on the clean face (Cl to 1 Sc), so the two faces' values are of unlike states.", "In RPBE the reactant lies above the free molecule at this structure, so barriers and rates from that state mean little there."], "run_times": ["a search for a fragment's layers with the learned potential PET-MAD (287 atoms): 15,660 s on 16 vCPUs (Intel Xeon).", "anneals by molecular dynamics, and relaxations with a learned potential, and not DFT (189 atoms): 122 s on one shared H100.", "relaxations with a learned potential, and not DFT (189 atoms): 2 s on one shared H100.", "rev-vdW-DF2 relaxation of a slab in our DFT code, 4 runs (189 atoms): 220 to 397 s each on 16 vCPUs (AMD EPYC, Intel Xeon).", "rev-vdW-DF2 single point on a slab in our DFT code, with a search for lower electronic states, 4 runs (189 to 211 atoms): 85 to 538 s each on 16 vCPUs (AMD EPYC, Intel Xeon).", "a search for a fragment's poses with the learned potential PET-MAD (134 atoms): 1,449 s on 16 vCPUs (Intel Xeon).", "a search for a step's saddles with the learned potential PET-MAD, 2 runs (134 to 211 atoms): 1,170 to 5,463 s each on 16 vCPUs (Intel Xeon).", "a search for a fragment's poses among spectators with the learned potential PET-MAD (211 atoms): 1,272 s on 16 vCPUs (AMD EPYC).", "rev-vdW-DF2 search for a saddle and its ends in our DFT code, with the learned potential PET-MAD choosing the steps (211 atoms): 12,203 s on 16 vCPUs (Intel Xeon).", "r²SCAN+rVV10 single point on a slab in our DFT code, with a search for lower electronic states, 2 runs (189 to 211 atoms): 310 to 667 s each on 16 vCPUs (Intel Xeon).", "optB88-vdW single point on a slab in our DFT code, with a search for lower electronic states, 2 runs (189 to 211 atoms): 189 to 482 s each on 16 vCPUs (Intel Xeon).", "RPBE single point on a slab in our DFT code, with a search for lower electronic states, 2 runs (189 to 211 atoms): 37 to 560 s each on 16 vCPUs (AMD EPYC, Intel Xeon).", "rev-vdW-DF2 force constants of an adsorbate by finite differences in our DFT code, 4 runs (211 atoms): 2,532 to 4,959 s each on 16 vCPUs (Intel Xeon)."]}